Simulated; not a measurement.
{"formula": "TaV5Cr6", "space_group": "Cmmm", "property": "electric field gradients and quadrupole couplings", "method": {"name": "r²SCAN", "program": "dft", "known_error": "In our tests on 74 crystals, none a known magnet or with a U, 83 quadrupole couplings lay typically 10% from the measured ones, but small ones can be far off, and in four salts with nearly degenerate d orbitals Fe's Mössbauer splittings were mostly 1.6 to 3 times too large."}, "notes": ["The gradients are for atoms at rest. Vzz is the tensor's principal value of largest size. A coupling is the size of eQVzz/h, for the isotope's tabulated quadrupole moment Q (Stone, IAEA, INDC(NDS)-0833, 2021). A site's number counts its element's sites in the structure's order.", "Spin–orbit coupling is left out, which can move the gradients at and beside Ta. In our tests it moved some heavy elements' by next to nothing, and Bi's in Bi₂Se₃ by over half.", "The gradients are those of the magnetic state, whose order, uneven filling of the orbitals or slight distortion can give a site a gradient or an asymmetry that the structure's symmetry forbids. Where it makes a site's atoms differ, the largest is given. An NQR line leaves out the hyperfine field of that order, which would split it.", "The remaining notes are on the crystal's structure and ground state.", "r²SCAN puts the magnetic metals Cr, Fe and Co too low in energy beside many of their compounds, so one that has been made can seem unstable, most of all where that element is among its competing phases.", "r²SCAN can give a metal moments that are too large, or that the real one lacks, and can choose the wrong order."], "caution": "Some of these results are doubtful; see the notes after them.", "values": {"sites": {"Ta": {"Vzz_1e21_V_per_m2": 2.19, "asymmetry": 0.15, "isotope": "181Ta", "quadrupole_coupling_size_MHz": 168, "highest_NQR_line_MHz": 35.9}, "V1": {"Vzz_1e21_V_per_m2": -0.44, "asymmetry": 0.36, "Vzz_axis": "along a", "isotope": "51V", "quadrupole_coupling_size_MHz": 0.549, "highest_NQR_line_MHz": 0.116}, "V2": {"Vzz_1e21_V_per_m2": -0.3, "asymmetry": 0.47, "Vzz_axis": "along c", "isotope": "51V", "quadrupole_coupling_size_MHz": 0.375, "highest_NQR_line_MHz": 0.079}, "V3": {"Vzz_1e21_V_per_m2": -0.21, "asymmetry": 0.94, "Vzz_axis": "along b", "isotope": "51V", "quadrupole_coupling_size_MHz": 0.26, "highest_NQR_line_MHz": 0.05}, "Cr1": {"Vzz_1e21_V_per_m2": 0.57, "asymmetry": 0.02, "isotope": "53Cr", "quadrupole_coupling_size_MHz": 2.07, "highest_NQR_line_MHz": 1.04}, "Cr2": {"Vzz_1e21_V_per_m2": -0.39, "asymmetry": 0.76, "isotope": "53Cr", "quadrupole_coupling_size_MHz": 1.43, "highest_NQR_line_MHz": 0.783}}}, "structure": {"cell": {"a": 4.216, "b": 12.633, "c": 5.967}, "sites": [["Ta", "2a", 0, 0, 0], ["V", "2d", 0, 0, 0.5], ["V", "4i", 0, 0.333, 0], ["V", "4j", 0, 0.3333, 0.5], ["Cr", "4l", 0, 0.5, 0.2582], ["Cr", "8n", 0, 0.17, 0.2545]], "relaxed_in": "r²SCAN", "starting_structure": "a calculated one from the Alexandria database"}, "ground_state": {"method": "r²SCAN", "program": "dft", "energy_above_hull_meV_per_atom": 87, "magnetic_order": "ferrimagnetic"}, "notes_on_the_results": {"notes": ["At V2, a coarser mesh of k-points changes the gradient by 12%.", "At V3, a coarser mesh of k-points changes the gradient by 6%.", "By Löwdin's projections, V1's d orbitals hold 3.90 electrons, and dxy + dx²−y² − (dxz + dyz)/2 − dz² is −0.02, with z along the axis of Vzz; V2's d orbitals hold 3.90 electrons, and dxy + dx²−y² − (dxz + dyz)/2 − dz² is 0.00, with z along the axis of Vzz; V3's d orbitals hold 3.92 electrons, and dxy + dx²−y² − (dxz + dyz)/2 − dz² is −0.02, with z along the axis of Vzz. These counts move charge from anions to cations, so they compare only between sites with like neighbours, and to about 0.03 electron. A positive imbalance makes Vzz more positive, but uneven p orbitals, which aren't counted, often outweigh it.", "At Ta, Cr1 and Cr2, a coarser mesh of k-points may change the gradient by up to a quarter, or by 0.04 × 10²¹ V/m² where it is small.", "Where the asymmetry is near 1, Vzz's sign and axis say little."]}, "run_times": {"this_property": ["r²SCAN single point with electric field gradients, 2 runs (12 atoms, spin-polarised): 24 s (540 k-points) and 2.3 min (1,200 k-points) on 16 vCPUs.", "r²SCAN single point (12 atoms, 540 k-points, spin-polarised): 31 s on 16 vCPUs (AMD EPYC).", "Together these used 52 vCPU-minutes."]}}